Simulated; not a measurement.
{"what": "The least recoil energy that knocks O off a surface, as in sputtering and in the ion step of plasma atomic layer etching", "surface": "bare amorphous InGaZnO₄", "kick": "It's given to the O atom, along the outward normal.", "series": "Other records change the material, its ending, the modifier, its coverage, the kicked atoms or the angle.", "method": "Born–Oppenheimer molecular dynamics in plane-wave PAW DFT, with r²SCAN in VASP, a cutoff of 400 eV and no dipole correction. It has Γ alone, Gaussian smearing of 0.08 eV, whose free energy it follows, and the PAW files Ga_d, H, In_d, O and Zn.", "search": "The kicked atoms are given one common velocity, and the rest start still, at 0 K. Velocity Verlet moves them on VASP's forces, with no thermostat and a time step that keeps each move under about 0.1 Å. As bonds stretch, the electrons are solved again from spin-polarised starts, and a lower state is taken. A trial near the threshold then goes back to about where that state became the lower. The energy that it still gains is added to the outward motion of the kicked atoms and their ligands. A trial ends once the leading atom has turned back, or has come clear, with whatever it carries, by 2.5 Å more than the covalent radii's sum and at least 4 Å, or by 0.8 Å less once it's over the whole slab and pulled by under 0.2 eV/Å. One that does neither in 1.6 ps or 700 steps, or that nears the slab's next image, counts as not leaving. One that is clear counts as leaving if it has energy to spare. That is its kinetic energy along the normal, less the binding that remains and the numerical drift of the total energy, of which a hot molecule, or one with atoms that weren't kicked, is charged only its rise's share. The binding comes from the slab and the fragment calculated apart, each neutral and as it stands. Kicks are tried until one that takes it off and one that doesn't lie within 6%. That assumes that a stronger kick never does less, which can fail where the atom runs into others or can take them with it. Where that seemed likely, a weaker kick was tried too.", "limits": "This is one site and one direction, and counts only the first flight. What leaves is taken to be neutral, and the electrons stay in their lowest state that was found. Their total spin is free to change, which a real flight may be too quick for, and would then cost more. There are no vibrations, which would spread the threshold, and no spin–orbit coupling, which would lower it for a heavy open-shell atom. It isn't the ion energy at which sputtering begins, since an ion passes on only part of its energy, and that has to be turned outwards.", "check_against_measurements": "Three thresholds in r²SCAN were checked against electron-beam damage. A threshold's largest part is the energy to free an atom, which was checked by 24 elements' cohesive energies, without zero-point or spin–orbit terms. In r²SCAN those are a mean of 0.36 eV (6%) off, and the differences between elements 0.51 eV (25%), of which 94% have the right sign. The three thresholds meet the marks that were set beforehand, and those differences miss theirs, of 20%. Neither check has a surface of this sort, so it's unchecked.", "slab": "Ga₁₂In₁₂Zn₁₂H₆O₅₁, over 116 Å². The slab was cut from a glass that the learned potential PET-MAD-S 1.6 quenched from the melt, and that r²SCAN+rVV10 relaxed to zero stress. Its lower part is held, and carries three split water molecules. That potential placed the water, and annealed the slab, and r²SCAN+rVV10 then chose among several forms. This is one patch of 1.2 nm² of one glass, whose sites differ from each other and from other patches'. Its lattice is r²SCAN+rVV10's, from our DFT code. Its free atoms were relaxed in r²SCAN in VASP, to a largest force of 0.04 eV/Å.", "threshold_in_r²SCAN": {"eV": 7.8, "between_eV": [7.596, 8.014], "found": "as the middle of those two kicks, to within 2.7%", "the_O_leaves_just_above_it_as": "O", "ratio_to_the_frozen_removal_energy": 1.06}, "the_kicked_atoms": {"about": "In r²SCAN, before the kick. Bonds are judged by distance, up to 1.25 times the covalent radii's sum, but none is counted between a compound's cations, and only one for an H on a non-metal. Bader's charges scatter by about 0.1 e between like atoms.", "kicked_mass_Da": 16.0, "depth_of_the_O_under_the_highest_atom_Å": 0.9, "bonds_to_the_rest_Å": {"O–Zn": [1.83], "O–Ga": [1.87, 1.9]}, "Bader_charges_e": {"the_kicked_O": -1.25, "mean_of_the_atoms_that_hold_it": {"Ga": 1.85, "Zn": 1.25}}, "the_slab's_gap_on_these_k_points_eV": 2.02}, "frozen_removal_energy": {"about": "The energy to take the kicked atoms far away with every atom frozen, theirs and the slab's, as single points on the r²SCAN structure. The slab and the free atoms are each neutral, and each the lowest that a few starting spins led to. The other methods start from r²SCAN's electronic states, and only rVV10 has long-range dispersion. Nothing relaxes, so it's more than a desorption energy.", "eV": {"r²SCAN": 7.34, "r²SCAN+rVV10": 7.41, "PBEsol": 7.61, "RPBE": 6.55, "HSE06": 7.12}, "the_methods": "agree that it costs energy", "spread_eV": 1.06, "spread_%_of_r²SCAN's": 14.4, "moments_in_r²SCAN_μB": {"free O": 2, "the slab that is left": 0.0}}, "trials_in_r²SCAN": [{"kick_eV": 7.596, "outcome": "the O turned back", "after_fs": 143, "steps_calculated": 68, "highest_rise_Å": 2.78, "gained_by_changes_of_spin_state_eV": 0.15, "drift_of_the_total_energy_%_of_the_kick": 1.6}, {"kick_eV": 8.014, "outcome": "O leaves", "after_fs": 75, "steps_calculated": 45, "highest_rise_Å": 3.21, "kinetic_energy_along_the_normal_eV": 0.43, "binding_that_remains_eV": 0.08, "spare_eV": 0.23, "gained_by_changes_of_spin_state_eV": 0.06, "drift_of_the_total_energy_%_of_the_kick": 1.4}, {"kick_eV": 10.58, "outcome": "O leaves", "after_fs": 40, "steps_calculated": 36, "highest_rise_Å": 3.12, "kinetic_energy_along_the_normal_eV": 3.16, "binding_that_remains_eV": 0.1, "spare_eV": 2.96, "gained_by_changes_of_spin_state_eV": 0.09, "drift_of_the_total_energy_%_of_the_kick": 1.0}], "the_slowest_flight_that_left": {"about": "In r²SCAN, after the kick of 8.014 eV. The rise, the kinetic energy and the pull are along the normal, for the centre of mass of the kicked atoms with any ligands that hung on them, less any that have broken away. Their moment is that within the PAW spheres, which hold only part of it.", "columns": ["fs", "rise_Å", "kinetic_energy_eV", "the_cell's_potential_energy_eV", "pull_back_eV_per_Å", "moment_μB"], "rows": [[5.57, 0.54, 7.11, 0.92, 3.51, 0.0], [11.88, 1.07, 4.58, 3.39, 5.53, 0.0], [18.79, 1.5, 2.2, 5.58, 5.18, 0.0], [31.23, 2.02, 1.09, 6.59, 1.2, 1.28], [47.81, 2.54, 0.63, 6.99, 0.54, 1.44], [68.81, 3.07, 0.45, 7.17, 0.19, 1.53]], "hardest_pull_eV_per_Å": 5.59, "at_a_rise_of_Å": 1.16, "as_O_comes_clear": {"angle_from_the_normal_deg": 12, "kinetic_energy_of_its_sideways_motion_eV": 0.02, "kinetic_energy_of_the_slab_eV": 0.51, "largest_move_of_an_atom_of_the_slab_Å": 0.38}}, "least_energy_of_a_particle_that_could_give_the_kick": {"about": "By the kinematics of one elastic head-on collision, from the r²SCAN threshold. They hold only for one direct hit from behind the atom, as by an electron that has crossed a thin foil, and aren't thresholds for a plasma's ions.", "an_ion_eV": {"He": 12.2, "Ne": 7.91, "Ar": 9.56, "Kr": 14.5, "Xe": 20.2}, "an_electron_keV": 54.1}, "tests_of_the_method": {"The frozen removal energy in r²SCAN on a shifted 2×2 mesh": {"eV": 7.5, "difference_eV": 0.16, "difference_%": 2.2}}, "structure": {"about": "In Å, with atoms counted from 0.", "cell": [[10.829, 0.0, 0.0], [0.318, 10.751, 0.0], [0.0, 0.0, 25.4]], "symbols": ["O", "O", "Zn", "Zn", "O", "In", "In", "O", "O", "O", "Zn", "O", "O", "In", "Ga", "Ga", "O", "O", "O", "O", "O", "Zn", "O", "In", "In", "O", "O", "O", "O", "In", "In", "O", "In", "Zn", "O", "Ga", "O", "Zn", "In", "O", "O", "O", "O", "Zn", "Ga", "O", "O", "Zn", "O", "O", "Ga", "O", "O", "O", "O", "O", "Ga", "Ga", "In", "Zn", "O", "Zn", "In", "In", "Ga", "O", "O", "O", "O", "Ga", "O", "O", "Zn", "O", "Zn", "O", "O", "O", "O", "O", "Ga", "O", "Ga", "Ga", "O", "H", "H", "O", "H", "H", "O", "H", "H"], "positions": [[8.868, 9.608, 3.05], [4.489, 2.702, 5.114], [3.717, 7.121, 3.902], [6.086, 3.032, 4.03], [6.423, 4.947, 3.963], [3.377, 4.463, 5.578], [2.622, 1.39, 5.402], [1.716, 3.176, 5.243], [3.888, 10.652, 4.162], [0.259, 7.92, 5.051], [0.766, 6.134, 4.088], [2.601, 5.678, 4.016], [10.501, 5.272, 5.447], [7.698, 0.346, 4.124], [4.83, 9.322, 5.173], [9.493, 8.29, 4.071], [5.386, 7.717, 4.442], [3.435, 8.628, 6.243], [8.09, 4.944, 6.619], [6.345, 10.305, 5.376], [8.415, 7.617, 5.45], [1.709, 9.127, 5.236], [9.246, 10.39, 5.787], [6.727, 6.307, 5.645], [10.23, 7.105, 6.838], [7.258, 2.042, 5.269], [2.184, 5.177, 7.183], [3.678, 0.929, 7.12], [9.913, 2.411, 6.734], [0.573, 3.853, 6.89], [2.353, 5.377, 9.242], [4.987, 5.459, 6.582], [7.68, 9.351, 6.783], [4.381, 7.154, 7.381], [0.994, 0.127, 5.881], [10.218, 0.599, 6.681], [0.605, 8.418, 7.993], [8.079, 2.971, 6.749], [5.629, 1.426, 6.6], [3.227, 7.307, 8.928], [10.423, 5.516, 8.2], [7.139, 5.666, 9.182], [6.286, 7.765, 7.385], [2.419, 8.978, 7.968], [10.213, 9.255, 9.095], [8.82, 8.297, 8.209], [6.571, 0.066, 8.022], [5.667, 4.56, 8.291], [2.871, 10.26, 9.295], [1.509, 2.48, 8.445], [2.933, 1.27, 8.798], [9.993, 0.3, 8.551], [4.251, 4.563, 9.631], [4.348, 1.684, 9.922], [6.467, 2.804, 7.964], [9.024, 3.418, 9.353], [8.679, 4.986, 8.438], [7.128, 7.528, 9.142], [6.395, 1.183, 9.69], [3.886, 8.468, 10.378], [2.53, 8.754, 11.713], [8.999, 0.112, 11.469], [1.952, 3.082, 12.296], [10.669, 2.054, 9.671], [4.692, 3.285, 10.893], [7.374, 7.853, 13.058], [8.347, 7.836, 10.608], [1.37, 1.511, 11.069], [10.443, 6.866, 12.542], [8.276, 3.39, 11.089], [7.439, 10.633, 11.275], [1.21, 4.72, 10.862], [0.839, 8.062, 11.892], [9.392, 1.944, 11.438], [1.897, 10.417, 11.009], [3.907, 3.329, 12.493], [6.535, 2.89, 10.972], [5.778, 8.382, 10.267], [8.85, 4.954, 11.903], [10.682, 9.592, 10.897], [8.582, 6.817, 12.161], [0.502, 3.872, 13.44], [7.004, 8.871, 11.581], [10.748, 5.05, 12.229], [10.09, 6.826, 2.95], [9.985, 6.903, 2.0], [9.552, 5.044, 5.396], [6.706, 1.677, 2.732], [6.159, 1.301, 2.038], [6.772, 5.285, 3.134], [2.513, 8.651, 3.381], [1.832, 8.44, 2.737], [3.297, 10.146, 3.561]], "held_atoms": [0, 1, 2, 3, 4, 5, 6, 7, 8, 9, 10, 11, 12, 13, 14, 15, 16, 17, 18, 19, 20, 21, 22, 23, 24, 25, 26, 27, 28, 29, 31, 32, 33, 34, 35, 37, 38, 42, 43, 54, 84, 85, 86, 87, 88, 89, 90, 91, 92], "kicked_atoms": [68], "direction_of_the_kick": [0, 0, 1], "moves_of_over_0.2_Å_by_the_end_of_the_trial_at_8.014_eV": {"O 60": [-0.2, -0.16, -0.03], "O 68": [-0.16, -0.21, 3.21], "Zn 72": [-0.22, -0.2, 0.24], "Ga 80": [0.07, 0.05, 0.2], "Ga 83": [0.11, 0.25, 0.21]}}, "run_times": ["r²SCAN relaxation in VASP (93 atoms): 1,812 s on 16 vCPUs (AMD EPYC).", "single point in VASP (r²SCAN), 6 runs (92 to 93 atoms): 231 to 1,327 s each on 16 vCPUs (AMD EPYC, Intel Xeon).", "single points of a free atom or molecule in VASP, in several spin states (r²SCAN) (1 atoms): 37 s on 16 vCPUs (AMD EPYC).", "a leg of a r²SCAN trajectory in VASP, 9 runs (93 atoms): 3,185 to 8,831 s each on 16 vCPUs (AMD EPYC, Intel Xeon).", "single points in VASP (r²SCAN, r²SCAN+rVV10, PBEsol, RPBE), 2 runs (92 to 93 atoms): 310 to 312 s each on 16 vCPUs (AMD EPYC).", "single points of a free atom or molecule in VASP, in several spin states (r²SCAN, r²SCAN+rVV10, PBEsol, RPBE) (1 atoms): 45 s on 16 vCPUs (AMD EPYC).", "r²SCAN single point in VASP, with Bader's charges by critic2 (93 atoms): 211 s on 16 vCPUs (AMD EPYC).", "single points in VASP (r²SCAN, HSE06), 2 runs (92 to 93 atoms): 856 to 1,097 s each on 16 vCPUs (AMD EPYC, Intel Xeon).", "single points of a free atom or molecule in VASP, in several spin states (r²SCAN, HSE06) (1 atoms): 55 s on 16 vCPUs (AMD EPYC)."]}